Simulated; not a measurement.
{"formula": "BaAg2SiSeS3", "space_group": "Cm", "property": "effective masses", "method": {"name": "r²SCAN without spin–orbit coupling or phonons, as the bare bands' conductivity masses, averaged over each edge's carriers at 300 K", "program": "The DFT code and BoltzTraP2 26.3.1", "known_error": "In our tests against HSE06 with spin–orbit coupling, r²SCAN's mean masses were 8% off for the electrons of 12 semiconductors and 13% off for the holes of nine, which were mostly too light."}, "notes": ["A carrier's mass is the harmonic mean over directions.", "The distance to the next band is the least at one k-point, among the states within 0.1 eV of the edge.", "Coordinates of k are in the reciprocal axes of the conventional cell.", "The remaining notes are on the crystal's structure and ground state.", "r²SCAN puts Cu's and Ag's filled d levels too high, so such a compound's gap is typically 0.6 to 1.1 eV too narrow, and can close."], "structure": {"cell": {"a": 8.16, "b": 9.604, "c": 6.309, "beta": 129.42}, "sites": [["Ag", "4b", 0, 0.2435, 0], ["Ba", "2a", 0.4983, 0, 0.4867], ["Si", "2a", 0.0175, 0, 0.5126], ["Se", "2a", 0.6711, 0, 0.1231], ["S", "2a", 0.0391, 0, 0.8673], ["S", "4b", 0.16, 0.1837, 0.5062]], "relaxed_in": "r²SCAN", "starting_structure": "a calculated one from the Open Quantum Materials Database"}, "values": {"electron_mass_mₑ": 0.25, "electron_masses_by_direction_mₑ": {"at 6° from the normal to the ab plane": 0.21, "along b": 0.22, "at 6° from a": 0.35}, "electron_density_of_states_mass_mₑ": 0.24, "effective_density_of_conduction_states_at_300_K_per_cm3": 3e+18, "conduction_bottom_at": "Γ", "distance_to_the_next_conduction_band_eV": 1.66, "hole_mass_mₑ": 0.54, "hole_masses_by_direction_mₑ": {"at 13° from the normal to the ab plane": 0.46, "along b": 0.49, "at 13° from a": 0.74}, "hole_density_of_states_mass_mₑ": 0.53, "effective_density_of_valence_states_at_300_K_per_cm3": 9.8e+18, "valence_top_at": "zone-boundary point k = (1, 0, −0.5)", "distance_to_the_next_valence_band_eV": 1.23}, "ground_state": {"method": "r²SCAN", "program": "dft", "energy_above_hull_meV_per_atom": 7, "magnetic_order": "none"}, "run_times": {"this_property": ["r²SCAN single point with band energies (8 atoms, 60 k-points, bands at 88 k-points): 24 s on 4 vCPUs (AMD EPYC).", "r²SCAN single point with band energies, 4 runs (8 atoms, 60 k-points): from 11 s (bands at 261 k-points) to 15 s (bands at 320 k-points) on 16 vCPUs (AMD EPYC), summing to 51 s.", "BoltzTraP2, band interpolation and Boltzmann transport (8 atoms, 2 bands, 538 irreducible k-points): 8 s on 4 vCPUs (AMD EPYC).", "Together these used 16 vCPU-minutes."]}}